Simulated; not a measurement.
{"formula": "Cs2Ba3Cu2Sb2S10", "space_group": "C2/m", "property": "point defect", "of": {"defect": "Se on S's site", "site": ["S", "4i", 0.3844, 0, 0.4906]}, "method": {"name": "r²SCAN+rVV10 supercell at one k-point, searched from several starting structures in PBEsol, corrected for its size, and set against HSE06's band edges", "program": "VASP 6.6.1, with our DFT code for the band edges and the permittivity, and pydefect 0.10.1 for the correction"}, "notes": ["Charges from +2 to −4 were calculated, in a supercell of 57 atoms whose images lie 9.9 Å apart. There, at one mean-value k-point, away from Γ, VASP relaxed 26 defect structures with PBEsol, and then, with r²SCAN+rVV10, the best at each charge that the defect held. A relaxation stops, often at its first step in the second functional, once it is predicted to gain under 4 meV more in the first or 8 meV in the second, and that gain is counted. One that runs out of steps may have up to 50 meV left. The size correction (after Kumagai and Oba) uses a static permittivity of 10.0 to 14.6 by axis. Of three sites it is on the one that is lowest at a charge of 0, by 0.01 and 0.04 eV in PBEsol. Its other charges were started only there, and on another site its levels may differ.", "An electron that might trap itself beside it wasn't sought. Only the nearest neighbours are listed, so longer bonds may be left out.", "The remaining notes are on the crystal's structure and ground state.", "r²SCAN+rVV10 puts Cu's and Ag's filled d levels too high, so such a compound's gap is typically 0.6 to 1.1 eV too narrow, and can close."], "caution": "Some of these results are doubtful; see the notes after them.", "values": {"stable_charges": null, "transition_levels": null, "formation_energy_with_fermi_level_at_valence_band_top_eV": null, "formation_energy_with_fermi_level_in_mid_gap_eV": null}, "structure": {"cell": {"a": 16.109, "b": 7.41, "c": 9.362, "beta": 116.67}, "sites": [["Cs", "4i", 0.2888, 0, 0.0665], ["Ba", "2a", 0, 0, 0], ["Ba", "4i", 0.1655, 0, 0.5117], ["Cu", "4h", 0, 0.2923, 0.5], ["Sb", "4i", 0.4336, 0, 0.7772], ["S", "4i", 0.3844, 0, 0.4906], ["S", "8j", 0.063, 0.1448, 0.7359], ["S", "8j", 0.1677, 0.2554, 0.2267]], "relaxed_in": "r²SCAN+rVV10", "starting_structure": "a calculated one from the Open Quantum Materials Database"}, "ground_state": {"method": "r²SCAN+rVV10", "program": "our DFT code", "energy_above_hull_meV_per_atom": 0, "magnetic_order": "none"}, "notes_on_the_results": {"notes": ["The band edges are HSE06's, by our DFT code, 2.4 eV apart. Aligned by the mean electrostatic potential, HSE06's valence-band top lies 0.61 eV below r²SCAN+rVV10's, and its conduction-band bottom 0.24 eV above r²SCAN+rVV10's, whose gap is 1.57 eV with the supercell's settings. These values leave out spin–orbit coupling, which hardly changes the ground state's gap. Unless it is said below, a deep level stays put while those edges move, so its depth changes by that edge's shift.", "The defect's levels aren't settled, since at a charge of −3 the whole cell rearranged. Started from the same rearrangement, the perfect supercell gains nothing that matters in PBEsol, so the rearrangement is the defect's own, and reaches too far for this cell.", "The study goes on without counting those runs of the defect, so none of the numbers below is settled. As the Fermi level rises through the gap, the defect's charge goes from +1 to 0, then −2, then −4. (+1/0) lies 0.17 eV above the valence-band top and 2.24 eV below the conduction-band bottom: its hole traps itself on and around one Cu (one with 4 S neighbours). That comes from the closed shell's own orbital, counted from the band edge, which avoids the self-interaction that spreads such a carrier. This level moves with that edge, so HSE06's shift is no part of its depth. In our tests a carrier that spreads this far over its neighbours came out 0.2 to 0.3 eV too deep in a cell of the usual size. This study doesn't try the perfect crystal, which may trap a hole as deeply by itself. (0/−2) lies 1.53 eV above the valence-band top and 0.88 eV below the conduction-band bottom. It takes more than one electron at once (negative U), and there the charge −1 lies 0.14 eV higher. (−2/−4) lies 1.85 eV above the valence-band top and 0.56 eV below the conduction-band bottom. It takes more than one electron at once (negative U), and there the charge −3 lies 0.13 eV higher. But one of the defect's orbitals is on the border between those that move with their band edge and those that don't, which leaves its level (−2/−4) unsettled.", "At a charge of 0, it has 2 Cu at 2.52 Å and 1 Sb at 2.57 Å, where S had 2 Cu at 2.39 Å and 1 Sb at 2.43 Å. At a charge of −2, it has 2 Cu at 2.54 Å and 1 Sb at 2.56 Å, where S had 2 Cu at 2.39 Å and 1 Sb at 2.43 Å. At a charge of −4, it has 2 Cu at 2.48 Å and 1 Sb at 2.56 Å, where S had 2 Cu at 2.39 Å and 1 Sb at 2.43 Å. At a charge of +1 the defect has the trapped hole. 25% of its orbital is on one Cu, with 25% on another Cu and 21% in all on two S nearby. The first Cu's 4 bonds to S, of 2.25 to 2.39 Å, change by between −0.08 and +0.01 Å.", "Formation energy, not settled: 0.06 eV with the Fermi level in mid-gap (−0.12 eV at the valence-band top and −2.83 eV at the conduction-band bottom), under the conditions of growth that favour the defect most, with chemical potentials, counted from the elements at 0 K, of −0.13 eV for Se and −0.27 eV for S, in equilibrium with solid Ba₃Sb₂S₇ from the Materials Project, solid CsCu₃S₃ from Alexandria, solid BaSe₃ from the Materials Project, solid BaCuSe₂ (structure by analogy) and solid CsBaSbSe₃ (structure by analogy). Where the energy is below zero, the defect would form until it had moved the Fermi level.", "At a charge of −2 the defect can capture a hole from the valence-band top, which frees 1.38 eV. Its luminescence isn't settled, since with the atoms held the charge of −1 didn't stay on the defect, so these numbers are only for information. The atoms then move, by 5.5 amu^½ Å in mass-weighted distance, and give 0.60 eV to phonons, so the emission peaks at 0.79 eV. Of that relaxation, 0.07 eV is the correction for the cell's size, mostly for the ions' polarisation beyond it. The motion and its forces are only those within the cell. By the forces that set off that motion, the phonons' mean energy is 12 meV, and so the Huang–Rhys factor is 49. That makes the band 0.20 eV wide at half its height in the cold, and 0.42 eV at 300 K. The two states' parabolas cross 0.26 eV up, which is the classical barrier to capture without light. Any error in HSE06's gap passes into these energies. This capture is at the level (−1/−2), 1.38 eV above the valence-band top and 1.03 eV below the conduction-band bottom. That isn't among the levels above, since the state at a charge of −1 misses being stable by 0.14 eV where it comes nearest. In that state, with one unpaired electron and 67% of the atoms' spin on two S, it has 2 Cu at 2.53 Å and 1 Sb at 2.57 Å, where S had 2 Cu at 2.39 Å and 1 Sb at 2.43 Å.", "At a charge of −3 at least one starting structure didn't settle, or rearranged the whole cell, and is left out.", "These further numbers aren't settled. Another state at a charge of −3 isn't counted, since the whole cell rearranged. If it is counted, then by r²SCAN+rVV10's own states, at 0, −1, −2, −3 and −4, without the trapped one, (0/−3) lies 0.91 eV below the conduction-band bottom, and (−3/−4) lies 0.14 eV below the conduction-band bottom."], "on_the_method": {"known_error": "This sort of defect wasn't checked systematically, but donors' levels deeper than 0.1 eV were 0.4 eV from measured ones on average, and anion vacancies' 0.6 eV; formation energies were 0.5 eV off for Schottky and Frenkel pairs, nearly all in halides, and a like calculation of neutral oxygen vacancies was 0.8 eV off."}}, "run_times": {"this_property": ["Our DFT code, r²SCAN single point (19 atoms, 3×3×3 k-mesh): 12 s on 4 vCPUs (AMD EPYC).", "Our DFT code, r²SCAN single point (19 atoms, 100 k-points): 11 s on 16 vCPUs (AMD EPYC).", "Our DFT code, r²SCAN single point with band energies, 3 runs (19 atoms, 3×3×3 k-mesh): from 11 s (bands at 17 k-points) to 16 s (bands at 68 k-points) on 16 vCPUs (AMD EPYC), summing to 41 s.", "Our DFT code, HSE06 single point with band energies (19 atoms, 3×3×3 k-mesh, bands at 3 k-points): 3.1 min on 16 vCPUs (AMD EPYC).", "Our DFT code, r²SCAN single point with band energies (19 atoms, 36 k-points, bands at 4 k-points): 32 s on 4 vCPUs (Intel Xeon).", "Our DFT code, r²SCAN DFPT Γ-point phonons, permittivity and Born charges with their ground state (19 atoms, 36 k-points, further k-points of its own for the field's response): 64 s on 16 vCPUs (AMD EPYC).", "pydefect, finite-size charge corrections, 44 runs: 1 to 5 s each on 4 vCPUs (AMD EPYC), summing to 2.0 min.", "Its runs, timed or not, include those on the perfect crystal, and any on an element, but not those behind its hull of competing phases."]}}